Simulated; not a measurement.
{"material": "amorphous Nb₀.₇Ta₀.₃O₂.₅ on monolayer WS₂", "family": "amorphous insulators on monolayer channels", "design": {"channel": "WS2", "host": "Nb", "guest": "Ta", "share": 0.3, "nitrogen": 0}, "what": "one periodic stack of amorphous Nb₀.₇Ta₀.₃O₂.₅ and monolayer WS₂, with two interfaces", "formula": "Nb21Ta9W12H8O79S24", "method": "A stack is periodic, with one perfect trigonal prismatic sheet of 12 formula units between the two faces of a film of the insulator. The film was melted and quenched alone by the learned potential PET-MAD, with every mass set to 25 u, and four hydrogens on each face, which extra anions balance (two H₂O in an oxide). Restraints kept it within 21 Å, the anions apart, and each hydrogen on an anion near its face. That potential, with D3's dispersion, laid the sheet on the film and set the stack's height. Then r²SCAN+rVV10 relaxed its atoms for up to about eight steps at Γ, and r²SCAN at one other k-point lined up the sheet and the film's middle by the potentials at their atoms. The insulator's edges are medians over 6 cells of the glass alone, which PET-MAD quenched and r²SCAN relaxed. They are from PBE0 with 1/ε∞ of exact exchange, in one snapshot of PET-MAD's zero-point and 300 K vibrations. The sheet is cut from the 2H crystal, as r²SCAN+rVV10 relaxes that. Its edges are the free sheet's in HSE06, each moved as spin–orbit coupling moves r²SCAN's. The code is our DFT code, but for the crystal, the spin–orbit shifts and the glass's ε∞, which are VASP's.", "check_against_measurements": {"summary": "This method failed its check, against 20 barriers for holes by photoemission on MoS₂ and WS₂ of one or more layers. A change of insulator was 1.31 eV off (root mean square), where 0.5 was allowed and predicting no change gives 1.28. The values were 1.0 eV off, and the worst, one each of TiO₂ and ZnO, 2.5 eV. Three changes of channel on silica were 0.95 eV off, against 0.57. Six conduction edges by internal photoemission were from 0.4 eV too low to 1.4 eV too high. These figures are from before hydrogen was tethered to the anions in the melt. The channel's gap, which the barrier for electrons subtracts, is unchecked, as are the density, the permittivity and the bonds.", "properties": {}}, "caveats": ["The barriers rest on the dipoles of the film's faces, which the potential and the assumed amount of hydrogen set, and the standard errors leave that out. The potential feels no long-range field, and nothing keeps a film unpolarised. So a stack's barriers are for the film's middle, between faces whose own can differ by 2 eV. An insulator that is grown on a sheet may meet it quite differently, and its screening of the sheet's gap isn't included.", "A stack has a gap if r²SCAN gives it over 0.3 eV at its one k-point. The others are averaged in, and the mean is unsound if they are the majority.", "By our own rule, a cell is partly crystallised if its cations' strongest Bragg peak is over half a perfect crystal's. Glassy ones have 0.15 to 0.4 of it, and some lie between.", "The hybrid's gaps of these glasses can miss those of real films by about 2 eV either way. Silica's is 9.9 eV against a measured 8.9 (Afanas'ev and Stesmans, 2000).", "The quick quench leaves defects in some films, such as molecules of water, or silicon with under four anions."], "this_stack": {"electron_barrier_ev": -0.492, "hole_barrier_ev": 3.654, "r2scan_gap_at_one_k_point_ev": 1.021}, "mean_of_all_stacks": {"electron_barrier_ev": 0.046, "hole_barrier_ev": 3.114, "percent_with_a_gap": 100.0}, "partly_crystallised": false, "strongest_bragg_peak_of_the_cations": 0.357, "closest_pair_across_without_hydrogen": {"atoms": "S–O", "angstrom": 2.83}, "hydrogens_on_no_anion": 0, "oxygens_with_two_or_more_hydrogens": 1, "quench_ps": 13.8, "structure_from_learned_potential": {"lattice_angstrom": [[10.97, 0.0, 0.0], [-5.485, 9.5, 0.0], [0.0, 0.0, 26.096]], "sites_fractional": [["W", 0.1748, 0.6696, 0.0634], ["S", 0.8389, 0.3354, 0.0038], ["S", 0.8408, 0.336, 0.1233], ["W", 0.3409, 0.0029, 0.0629], ["S", 0.0075, 0.6706, 0.0048], ["S", 0.0078, 0.6705, 0.1232], ["W", 0.1736, 0.1695, 0.0633], ["S", 0.8411, 0.8366, 0.0036], ["S", 0.8415, 0.838, 0.1234], ["W", 0.3407, 0.5029, 0.0632], ["S", 0.0068, 0.1691, 0.0031], ["S", 0.0068, 0.1709, 0.1223], ["W", 0.507, 0.8361, 0.0632], ["S", 0.1736, 0.503, 0.0032], ["S", 0.1732, 0.5021, 0.1229], ["W", 0.5071, 0.3366, 0.0636], ["S", 0.1736, 0.0029, 0.0033], ["S", 0.1752, 0.0039, 0.1226], ["W", 0.6742, 0.67, 0.0635], ["S", 0.3407, 0.3359, 0.0035], ["S", 0.3394, 0.3356, 0.1232], ["W", 0.8402, 0.0029, 0.0633], ["S", 0.5077, 0.6696, 0.0033], ["S", 0.5071, 0.6699, 0.1231], ["W", 0.673, 0.169, 0.0636], ["S", 0.3401, 0.8357, 0.0032], ["S", 0.3403, 0.8368, 0.123], ["W", 0.8398, 0.5023, 0.0637], ["S", 0.5074, 0.1705, 0.0035], ["S", 0.506, 0.1693, 0.1232], ["W", 0.0076, 0.8378, 0.0637], ["S", 0.6744, 0.5029, 0.0038], ["S", 0.6739, 0.5035, 0.1236], ["W", 0.0066, 0.3363, 0.0628], ["S", 0.6739, 0.0032, 0.0034], ["S", 0.6738, 0.0027, 0.1233], ["O", 0.9736, 0.8769, 0.6417], ["O", 0.4524, 0.0475, 0.8046], ["Ta", 0.7553, 0.8154, 0.3122], ["O", 0.2456, 0.8203, 0.4699], ["Ta", 0.9, 0.689, 0.4173], ["O", 0.65, 0.3304, 0.2745], ["O", 0.6347, 0.9704, 0.7746], ["Ta", 0.655, 0.1484, 0.7869], ["Nb", 0.2804, 0.7206, 0.7019], ["Nb", 0.5364, 0.4848, 0.3749], ["O", 0.6242, 0.1273, 0.6372], ["O", 0.8957, 0.9903, 0.7274], ["O", 0.42, 0.3888, 0.4473], ["O", 0.9061, 0.247, 0.6912], ["O", 0.728, 0.3879, 0.6029], ["Nb", 0.9768, 0.6318, 0.7261], ["O", 0.3843, 0.7199, 0.7637], ["O", 0.4975, 0.035, 0.2609], ["O", 0.6922, 0.5551, 0.536], ["O", 0.5734, 0.0563, 0.5427], ["Nb", 0.131, 0.6217, 0.4594], ["O", 0.5331, 0.6, 0.8203], ["O", 0.1651, 0.3407, 0.4945], ["O", 0.6717, 0.2456, 0.7276], ["O", 0.6886, 0.2733, 0.8442], ["O", 0.6447, 0.0501, 0.3543], ["Nb", 0.5896, 0.6878, 0.5637], ["Nb", 0.4787, 0.9089, 0.3116], ["O", 0.1491, 0.0612, 0.3132], ["Ta", 0.8192, 0.4885, 0.5407], ["O", 0.4858, 0.108, 0.4471], ["O", 0.7435, 0.9579, 0.639], ["O", 0.6341, 0.6106, 0.3216], ["O", 0.4291, 0.878, 0.6738], ["O", 0.317, 0.6244, 0.4646], ["Ta", 0.9431, 0.9023, 0.7963], ["O", 0.4147, 0.5634, 0.3884], ["O", 0.6465, 0.3379, 0.4952], ["Nb", 0.09, 0.8386, 0.6009], ["O", 0.8639, 0.2188, 0.7935], ["O", 0.0867, 0.9598, 0.5483], ["O", 0.9215, 0.8037, 0.4711], ["Nb", 0.0667, 0.0489, 0.3702], ["O", 0.2838, 0.5801, 0.6604], ["Nb", 0.4848, 0.9511, 0.6028], ["O", 0.3617, 0.1959, 0.239], ["O", 0.3839, 0.2224, 0.5427], ["Nb", 0.7687, 0.301, 0.6579], ["O", 0.9461, 0.1355, 0.5384], ["O", 0.7141, 0.5484, 0.8662], ["O", 0.6734, 0.6809, 0.6263], ["Nb", 0.0318, 0.3317, 0.5486], ["O", 0.0928, 0.5223, 0.5242], ["O", 0.9157, 0.5486, 0.7923], ["O", 0.0555, 0.0514, 0.209], ["O", 0.0846, 0.5305, 0.7171], ["Nb", 0.8144, 0.4696, 0.853], ["O", 0.6571, 0.8187, 0.3899], ["O", 0.8025, 0.2073, 0.4345], ["O", 0.3039, 0.7495, 0.2945], ["O", 0.3007, 0.915, 0.5927], ["O", 0.1271, 0.7503, 0.6679], ["O", 0.1781, 0.9994, 0.4146], ["O", 0.148, 0.3075, 0.7203], ["O", 0.6028, 0.8454, 0.29], ["Nb", 0.4613, 0.185, 0.2874], ["O", 0.9306, 0.7774, 0.7416], ["O", 0.0205, 0.8461, 0.8469], ["Ta", 0.6639, 0.1714, 0.4859], ["Nb", 0.2361, 0.4117, 0.43], ["O", 0.4443, 0.5018, 0.557], ["Nb", 0.5044, 0.7596, 0.4374], ["O", 0.7679, 0.8488, 0.8211], ["O", 0.9065, 0.8137, 0.3641], ["Nb", 0.3391, 0.8519, 0.8153], ["O", 0.8376, 0.8219, 0.2544], ["O", 0.4549, 0.3143, 0.3442], ["O", 0.4957, 0.7901, 0.5802], ["O", 0.9621, 0.3956, 0.6176], ["Nb", 0.9737, 0.1759, 0.7518], ["O", 0.9216, 0.5622, 0.474], ["O", 0.0642, 0.6884, 0.3976], ["Ta", 0.3311, 0.963, 0.4151], ["Nb", 0.7881, 0.8452, 0.668], ["O", 0.1585, 0.2505, 0.3887], ["Nb", 0.5796, 0.7659, 0.786], ["O", 0.9518, 0.5074, 0.9034], ["O", 0.9239, 0.0297, 0.442], ["O", 0.779, 0.853, 0.5451], ["O", 0.3801, 0.0257, 0.3444], ["O", 0.1965, 0.7822, 0.7619], ["O", 0.969, 0.6648, 0.5734], ["O", 0.836, 0.3064, 0.5288], ["O", 0.4008, 0.8354, 0.3901], ["O", 0.8328, 0.4998, 0.6895], ["O", 0.2312, 0.8191, 0.8687], ["Nb", 0.4886, 0.3815, 0.5142], ["O", 0.1479, 0.3344, 0.6044], ["Ta", 0.1081, 0.4015, 0.6658], ["O", 0.7094, 0.5378, 0.4091], ["O", 0.1066, 0.4701, 0.4128], ["O", 0.8767, 0.0216, 0.3423], ["Ta", 0.9391, 0.9673, 0.5105], ["Nb", 0.7648, 0.0372, 0.4003], ["O", 0.647, 0.7479, 0.7238], ["O", 0.6207, 0.9602, 0.4589], ["O", 0.5794, 0.6968, 0.4866], ["O", 0.0506, 0.1025, 0.8031], ["O", 0.4833, 0.8171, 0.8526], ["H", 0.6788, 0.4203, 0.2591], ["H", 0.1377, 0.0863, 0.2306], ["H", 0.2283, 0.688, 0.317], ["H", 0.9812, 0.9685, 0.2263], ["H", 0.4553, 0.7591, 0.883], ["H", 0.9956, 0.5838, 0.9278], ["H", 0.5926, 0.5731, 0.8408], ["H", 0.1009, 0.8353, 0.8596]]}, "structure_after_r2scan": {"lattice_angstrom": [[10.97, 0.0, 0.0], [-5.485, 9.5, 0.0], [0.0, 0.0, 26.096]], "sites_fractional": [["W", 0.1837, 0.6971, 0.0667], ["S", 0.8477, 0.3617, 0.0072], ["S", 0.8498, 0.3634, 0.1272], ["W", 0.3493, 0.0301, 0.0667], ["S", 0.0163, 0.697, 0.0072], ["S", 0.0166, 0.6974, 0.1268], ["W", 0.1827, 0.197, 0.0667], ["S", 0.8497, 0.8641, 0.0065], ["S", 0.8502, 0.8645, 0.1269], ["W", 0.3497, 0.5303, 0.0667], ["S", 0.0163, 0.1972, 0.0063], ["S", 0.0165, 0.1987, 0.1263], ["W", 0.5164, 0.8638, 0.0669], ["S", 0.1834, 0.5307, 0.0063], ["S", 0.183, 0.5302, 0.1268], ["W", 0.5162, 0.3637, 0.0669], ["S", 0.1831, 0.0306, 0.0065], ["S", 0.1828, 0.0305, 0.1268], ["W", 0.6836, 0.6974, 0.0668], ["S", 0.3498, 0.3636, 0.0067], ["S", 0.3491, 0.3636, 0.127], ["W", 0.8501, 0.0308, 0.0668], ["S", 0.5167, 0.6973, 0.0066], ["S", 0.5165, 0.6969, 0.1269], ["W", 0.6824, 0.1963, 0.0672], ["S", 0.3501, 0.8638, 0.0066], ["S", 0.3496, 0.8637, 0.1271], ["W", 0.849, 0.5297, 0.067], ["S", 0.5164, 0.1971, 0.0068], ["S", 0.5158, 0.1967, 0.1271], ["W", 0.0164, 0.8647, 0.0667], ["S", 0.6831, 0.5302, 0.0067], ["S", 0.6829, 0.5306, 0.1272], ["W", 0.0163, 0.364, 0.0663], ["S", 0.6828, 0.0304, 0.0068], ["S", 0.6832, 0.0299, 0.1273], ["O", 0.9706, 0.8664, 0.6389], ["O", 0.4472, 0.042, 0.8015], ["Ta", 0.7534, 0.8079, 0.3102], ["O", 0.2458, 0.809, 0.4734], ["Ta", 0.8997, 0.6799, 0.4154], ["O", 0.6222, 0.2954, 0.2757], ["O", 0.633, 0.9664, 0.7752], ["Ta", 0.6502, 0.1443, 0.7861], ["Nb", 0.2776, 0.7162, 0.6996], ["Nb", 0.537, 0.4757, 0.3719], ["O", 0.6263, 0.1215, 0.6349], ["O", 0.8943, 0.9862, 0.7264], ["O", 0.4205, 0.3811, 0.4455], ["O", 0.9042, 0.2418, 0.6895], ["O", 0.7308, 0.3844, 0.6017], ["Nb", 0.9751, 0.6268, 0.7273], ["O", 0.3825, 0.7175, 0.7611], ["O", 0.4658, 0.0065, 0.2608], ["O", 0.6946, 0.5467, 0.5341], ["O", 0.5768, 0.0464, 0.5415], ["Nb", 0.1327, 0.6136, 0.4578], ["O", 0.5253, 0.5926, 0.8172], ["O", 0.1639, 0.3314, 0.4925], ["O", 0.6674, 0.2391, 0.7261], ["O", 0.6868, 0.2686, 0.8432], ["O", 0.6378, 0.0354, 0.3532], ["Nb", 0.59, 0.6793, 0.563], ["Nb", 0.4685, 0.892, 0.3115], ["O", 0.1723, 0.0576, 0.3167], ["Ta", 0.8204, 0.4779, 0.5386], ["O", 0.4803, 0.0952, 0.4475], ["O", 0.7446, 0.9505, 0.6381], ["O", 0.6317, 0.6026, 0.3195], ["O", 0.4283, 0.8756, 0.6723], ["O", 0.3168, 0.6123, 0.4645], ["Ta", 0.9383, 0.8972, 0.7946], ["O", 0.4164, 0.556, 0.3873], ["O", 0.648, 0.3291, 0.4933], ["Nb", 0.0892, 0.8291, 0.5992], ["O", 0.8625, 0.2168, 0.7912], ["O", 0.0849, 0.9482, 0.5454], ["O", 0.9092, 0.7884, 0.4693], ["Nb", 0.0678, 0.0393, 0.3691], ["O", 0.2817, 0.5772, 0.6576], ["Nb", 0.4839, 0.9428, 0.6012], ["O", 0.3446, 0.1778, 0.2353], ["O", 0.3877, 0.2165, 0.541], ["Nb", 0.7672, 0.2941, 0.6573], ["O", 0.9478, 0.1264, 0.5375], ["O", 0.7019, 0.5401, 0.8635], ["O", 0.6736, 0.6727, 0.6256], ["Nb", 0.0316, 0.3225, 0.5475], ["O", 0.0891, 0.5104, 0.5228], ["O", 0.912, 0.545, 0.7924], ["O", 0.0401, 0.0848, 0.2205], ["O", 0.0842, 0.5266, 0.715], ["Nb", 0.8074, 0.4663, 0.8536], ["O", 0.657, 0.8094, 0.3885], ["O", 0.8001, 0.1983, 0.432], ["O", 0.3024, 0.7212, 0.2985], ["O", 0.3011, 0.9066, 0.5901], ["O", 0.1281, 0.7488, 0.666], ["O", 0.1717, 0.9888, 0.4172], ["O", 0.1461, 0.3047, 0.7191], ["O", 0.6018, 0.8394, 0.289], ["Nb", 0.4294, 0.1601, 0.2871], ["O", 0.9268, 0.7728, 0.7392], ["O", 0.017, 0.84, 0.8441], ["Ta", 0.6616, 0.1596, 0.4837], ["Nb", 0.2373, 0.4024, 0.4284], ["O", 0.4466, 0.4928, 0.5562], ["Nb", 0.5035, 0.7481, 0.4359], ["O", 0.7636, 0.841, 0.82], ["O", 0.9065, 0.8043, 0.3622], ["Nb", 0.336, 0.8465, 0.8139], ["O", 0.8418, 0.8198, 0.2538], ["O", 0.4424, 0.3038, 0.3425], ["O", 0.4952, 0.7812, 0.5797], ["O", 0.9611, 0.3876, 0.6157], ["Nb", 0.9735, 0.1728, 0.7516], ["O", 0.9232, 0.5532, 0.4712], ["O", 0.0747, 0.6926, 0.3983], ["Ta", 0.3229, 0.9484, 0.417], ["Nb", 0.7881, 0.8374, 0.6674], ["O", 0.1554, 0.2398, 0.3878], ["Nb", 0.5764, 0.7614, 0.7849], ["O", 0.9423, 0.5177, 0.9052], ["O", 0.9225, 0.0209, 0.4406], ["O", 0.7778, 0.8461, 0.5441], ["O", 0.3709, 0.0051, 0.3468], ["O", 0.1909, 0.773, 0.7603], ["O", 0.971, 0.6554, 0.5711], ["O", 0.8346, 0.2952, 0.5271], ["O", 0.3979, 0.8228, 0.3928], ["O", 0.8346, 0.4932, 0.6893], ["O", 0.2282, 0.8145, 0.8666], ["Nb", 0.4916, 0.3749, 0.512], ["O", 0.149, 0.3288, 0.6032], ["Ta", 0.1067, 0.3973, 0.6643], ["O", 0.7116, 0.5262, 0.4055], ["O", 0.1122, 0.467, 0.4098], ["O", 0.8781, 0.0133, 0.3408], ["Ta", 0.9375, 0.9573, 0.5085], ["Nb", 0.7625, 0.0275, 0.3979], ["O", 0.6446, 0.744, 0.7224], ["O", 0.6226, 0.9516, 0.4578], ["O", 0.5786, 0.687, 0.4857], ["O", 0.0454, 0.0975, 0.8027], ["O", 0.4773, 0.8091, 0.8509], ["H", 0.6605, 0.3391, 0.2431], ["H", 0.135, 0.1032, 0.2275], ["H", 0.2324, 0.6428, 0.318], ["H", 0.9798, 0.9849, 0.2282], ["H", 0.4556, 0.759, 0.883], ["H", 0.9707, 0.5856, 0.9332], ["H", 0.5796, 0.562, 0.8392], ["H", 0.0943, 0.8277, 0.8587]]}, "definitions": "The barrier for holes is the channel's valence edge less the insulator's, and that for electrons is the insulator's conduction edge less the channel's. By our own rule, the glass's valence edge passes over one filled level for every 20 anions, which in oxides usually puts it 0.2 to 0.7 eV under the highest, and with nitrogen can put it further. Its conduction edge passes over up to as many empty levels that are spread over fewer than ten atoms.", "run_times": ["r²SCAN and HSE06 on the channel in our DFT code, 2 runs (3 to 12 atoms): 22 to 28 s each on 16 vCPUs (AMD EPYC, Intel Xeon).", "melt, quench and vibrations of the glass with PET-MAD, 6 runs (105 atoms): 2,056 to 2,418 s each on 4 vCPUs (AMD EPYC).", "r²SCAN relaxation of the glass in our DFT code, 6 runs (105 atoms): 276 to 615 s each on 16 vCPUs (AMD EPYC, Intel Xeon).", "levels of the glass in our DFT code, once with HSE06 and twice with dielectric-dependent PBE0, 6 runs (105 atoms): 325 to 649 s each on 16 vCPUs (AMD EPYC, Intel Xeon).", "melt and quench of the film with PET-MAD, 16 runs (117 atoms): 843 to 2,628 s each on 4 vCPUs (AMD EPYC, Intel Xeon).", "relaxation of the sheet on the film with PET-MAD and D3, 16 runs (153 atoms): 377 to 620 s each on 4 vCPUs (AMD EPYC).", "r²SCAN+rVV10 relaxation of the stack in our DFT code, 16 runs (153 atoms): 57 to 118 s each on 16 vCPUs (AMD EPYC)."]}